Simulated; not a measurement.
{"step": "Si2H6* → SiH3SiH2* + H*", "covered_by": "N(CH3)2*, 5 in the cell, or 3.7 a nm²", "face": "Mo₃Si(110)", "about": "Part of a network of reactions for the thermal atomic layer deposition of Mo3Si on itself. The slab was cut from the crystal at rev-vdW-DF2's lattice (a = 4.891 Å), and is 6.7 Å thick, with its lowest 44% of atoms held and Si outermost. In rev-vdW-DF2 it had the lowest surface energy of 15 endings of 5 low-index faces that aren't polar, each in its smallest cell, at chemical potentials midway between those of the film's equilibria with its two neighbouring solids. In rev-vdW-DF2's tests of this slab with Cl, CO and an adatom, a finer k-mesh than the energies' moved an energy of adsorption by up to 0.008 eV (0.5%), a wider cell (where the site was the same) by 0.005 eV (0.3%), and more held layers by 0.05 eV (3.1%), where the percentages are of those energies' mean size.", "method": "Plane-wave PAW DFT in our DFT code. rev-vdW-DF2 made the structures and vibrations, from starts that learned potentials proposed, and r²SCAN+rVV10, optB88-vdW and RPBE are single points on those structures. optB88-vdW is close kin to rev-vdW-DF2, so their agreement shows little. RPBE has no dispersion, so it binds large fragments too weakly, to the slab and to each other. A star marks what is adsorbed. Energies are electronic, with no zero-point energy unless they say so. PET-MAD ran with D3 dispersion. The slab is Mo48Si24, with its lowest 32 atoms held, in a cell of 1.35 nm² by 22.5 Å, with a dipole correction. Its k-mesh is 2×2 shifted for structures and 3×3 shifted for energies, which are extrapolated from a Gaussian smearing of 0.2 eV. Each energy had a search for lower electronic states. rev-vdW-DF2's also tested for a magnet, and the other methods have spin only where it found one. In a bond or a structure the slab's atoms are marked (s) and the layer's (l), and z is from the slab's highest atom under the layer alone. Atoms count as bonded within 1.22 times the sum of their covalent radii plus 0.1 Å, and hollows of different stacking aren't told apart. Wavenumbers are with the slab held still, so by the reduced mass the stretch of a bond to one of its atoms is too low, by up to about half where that atom is much the lighter. The layer is held still too, so the stretch of a heavy atom's bond to one of its light atoms can be several times too low. The layer's copies are spectators, and whatever the equation names is added to them. Every structure has that same count, which stay whole on the slab but are arranged anew, and its energy is taken against the layer alone, as its own search arranged it, which needn't be the lowest way. What is added can squeeze the spectators into the rest of a small cell, which can cost more than on a wide face at this coverage. Only a metal atom that is added, bare or in a complex, may bond to spectators, and not if one of its ligands is their like. Any other bond to one counts as another species, and so as another step. Whether such a layer would form, or last at a process's temperature, isn't tested here. Each reactant and product is at its lowest found, in a cell of its own with the whole layer. But Si2H6* was sought by landing the free molecule, so a lower form may lie behind a barrier. A path may pass through such a form, and the values still count from the given one.", "the_layer_alone_in_rev-vdW-DF2": {"copies_by_their_bonds": {"N to 1 Mo and 1 Si": 3, "N to 1 Si": 2}}, "search": "The learned potential PET-MAD began 18 scans and 40 guesses with the bonds half made, tried tops in 64 further arrangements of the spectators, and refined the lowest. DFT tried 3 of its lowest paths, and a lower one may exist. Moves between sites, of the spectators too, are taken to be faster than the step.", "known_errors": ["Against 15 barriers of small molecules on Ru, Rh, Ir and NiAl, derived from measurements (three are those of functionals that match molecular beams, one of them RPBE), the mean absolute error was 0.41 eV (46% of the mean size) in rev-vdW-DF2, 0.50 (55%) in r²SCAN+rVV10, 0.35 (39%) in optB88-vdW and 0.16 (18%) in RPBE. On average rev-vdW-DF2 put the 7 from the gas 0.56 eV (77%) too low, the 5 splittings on the surface 0.29 eV (31%) too low and the 3 recombinations 0.28 eV (22%) too high. In rev-vdW-DF2, 29 differences between them of over 0.2 eV (0.87 on average) were 58% off, and 86% had the right sign. So rev-vdW-DF2 missed our pass mark (0.2 eV and 25%, with differences under 50% off and 85% right in sign). RPBE met it. Trends between faces are barely tested. No measured case had a halogen, a precursor or a large ligand, or was on Mo or a silicide.", "That check is of clean faces. Among spectators only two values were checked, water's binding among O on Ru and CO's barrier to burning among O on Rh (with 0.44 of a layer, against the measured 0.5), and the mean absolute error was 0.18 eV (20% of the mean size) in rev-vdW-DF2, 0.33 (37%) in r²SCAN+rVV10, 0.18 (21%) in optB88-vdW and 0.27 (30%) in RPBE. These are too few for a pass.", "A lower arrangement may exist. A fragment that is no step's reactant has seldom had such a start.", "Of 161 random states and tops on covered faces, a search twice as long from another seed found one lower by over 0.1 eV for 29 (18%), by 1.12 eV at most, and only a higher one for 25. It found one for 1 of the 2 that had none.", "In 14 random cases with no spin in the narrower cells, VASP's r²SCAN+rVV10 gave the saddles' heights over their two ends within 0.008 eV of this program's on average (1.0% of their mean size), and 0.04 eV at worst."], "outcome": "The top is a saddle that was converged on DFT's forces, with a negative curvature along its mode. DFT relaxations from its two sides gave the structures before and after it. Those could stop at 0.05 eV/Å, so either may be a shelf and no true minimum.", "top_above_the_reactants_eV": {"covered": {"rev-vdW-DF2": 0.19, "r²SCAN+rVV10": 0.14, "optB88-vdW": 0.27, "RPBE": 0.18, "range": "0.13 eV, 67% of their mean size (0.13 eV without RPBE)"}, "clean": {"rev-vdW-DF2": 0.33, "r²SCAN+rVV10": 0.4, "optB88-vdW": 0.28, "RPBE": 0.21}}, "top_above_the_free_molecule_eV": {"covered": {"rev-vdW-DF2": -1.27, "r²SCAN+rVV10": -1.57, "optB88-vdW": -1.12, "RPBE": -0.21, "range": "1.36 eV, 130% of their mean size (0.45 eV without RPBE)", "signs": "agree"}, "clean": {"rev-vdW-DF2": -1.39, "r²SCAN+rVV10": -1.46, "optB88-vdW": -1.25, "RPBE": -0.61}}, "top_above_the_products_eV": {"covered": {"rev-vdW-DF2": 0.47, "r²SCAN+rVV10": 0.49, "optB88-vdW": 0.45, "RPBE": 0.42, "range": "0.07 eV, 15% of their mean size (0.04 eV without RPBE)"}, "clean": {"rev-vdW-DF2": 0.75, "r²SCAN+rVV10": 0.88, "optB88-vdW": 0.56, "RPBE": 0.52}}, "rise_of_the_top_from_the_clean_face_eV": {"rev-vdW-DF2": 0.12, "r²SCAN+rVV10": -0.11, "optB88-vdW": 0.13, "RPBE": 0.4, "range": "0.51 eV, 268% of their mean size (0.24 eV without RPBE)", "signs": "differ"}, "entrance": "PET-MAD pressed the molecule through the layer onto the slab and lifted it off in several ways, and DFT relaxed only the highest point of the lowest one or two, with the height of its centre held and springs that keep its bonds from stretching far, which can raise it. A point whose layer then moved by over 0.8 Å is passed over, so the easiest way in may be lower. It lay 5.2 Å from the slab, and at -0.15 eV against the free molecule in rev-vdW-DF2. So no clear barrier over the gas was seen, but the potential may hide one further in. The layer moved by up to 0.4 Å in that relaxation, so a point further in may lie higher.", "rates": {"about": "By transition-state theory, at kT/h over the highest in free energy of the top and the two sides, with no tunnelling, diffusion or count of equivalent paths. Where two fragments meet, a constant is per site, and is to be multiplied by both coverages. The adsorbate's atoms vibrate harmonically on a rigid slab, with imaginary modes and those under 50 cm⁻¹ raised to that, which understates the entropy of what is loosely bound. They leave out the layer's own vibrations and the entropy of its arrangements.", "°C": [200, 300, 400], "forward": {"rev-vdW-DF2_zero_point_change_to_the_top_eV": -0.08, "rev-vdW-DF2_prefactor_over_the_top_at_300_°C_per_s": "3.8e+12", "log10_rate_constant_per_s": {"rev-vdW-DF2": [11.3, 11.6, 11.8], "r²SCAN+rVV10": [11.9, 12.1, 12.2], "optB88-vdW": [10.4, 10.9, 11.1], "RPBE": [11.5, 11.7, 11.9], "range": [1.5, 1.2, 1.1], "range_without_RPBE": [1.5, 1.2, 1.1]}}, "backward": {"rev-vdW-DF2_zero_point_change_to_the_top_eV": -0.03, "rev-vdW-DF2_prefactor_over_the_top_at_300_°C_per_s": "6.7e+12", "log10_rate_constant_per_s": {"rev-vdW-DF2": [8.0, 8.9, 9.5], "r²SCAN+rVV10": [7.9, 8.8, 9.4], "optB88-vdW": [8.3, 9.1, 9.7], "RPBE": [8.6, 9.4, 9.9], "range": [0.7, 0.6, 0.5], "range_without_RPBE": [0.4, 0.3, 0.3]}}, "from_the_gas": {"about": "Of an ideal gas that is trapped at every collision, and then either leaves or takes this step, on 15 sites a nm². It assumes a free way to where the path begins, which may be a ready hole in the layer, so the real chance may be orders of magnitude lower.", "collisions_per_site_and_s_at_10_Pa": [10000.0, 9300.0, 8600.0], "log10_chance_per_collision_if_the_way_in_is_free": {"rev-vdW-DF2": [0.0, 0.0, 0.0], "r²SCAN+rVV10": [0.0, 0.0, 0.0], "optB88-vdW": [0.0, 0.0, 0.0], "RPBE": [-3.4, -3.7, -3.9], "range": [3.4, 3.7, 3.9], "range_without_RPBE": [0.0, 0.0, 0.0]}}}, "in_rev-vdW-DF2": {"apart": {"Si2H6*": "Si to 2 Mo and 1 Si (×2); H to 1 Mo (×2)", "H*": "H to 3 Mo", "SiH3SiH2*": "Si to 2 Mo and 1 Si; H to 1 Mo (×2); Si to 2 Mo and 2 Si"}, "along_the_path": {"before": {"eV_against_the_top_on_the_structures_mesh": -0.02, "parting_Si1–H3_Å": 1.71, "bonded": "Si to 2 Mo and 1 Si; H to 1 Si; H to 1 Mo (×2); Si to 2 Mo and 2 Si"}, "top": {"eV_against_the_top_on_the_structures_mesh": 0.0, "parting_Si1–H3_Å": 2.07, "bonded": "Si to 2 Mo and 2 Si (×2); H to 1 Si; H to 1 Mo (×2)"}, "after": {"eV_against_the_top_on_the_structures_mesh": -0.05, "parting_Si1–H3_Å": 2.64, "bonded": "Si to 2 Mo and 2 Si; H to 1 Si; H to 1 Mo (×2); Si to 2 Mo and 1 Si"}}, "at_the_top": {"bonds_to_the_slab_Å": {"Si1–Mo(s)": [2.44, 2.54], "Si1–Si(s)": [2.48, 2.79], "H3–Si(s)": [1.56], "H4–Mo(s)": [1.79], "Si5–Mo(s)": [2.62, 2.62], "Si5–Si(s)": [2.65, 2.89], "H6–Mo(s)": [1.83]}, "own_bonds_Å": {"Si1–H2": 1.49, "Si1–H4": 1.71, "Si1–Si5": 2.69, "Si5–H6": 1.67, "Si5–H7": 1.53, "Si5–H8": 1.51}, "bader_charge_e": -1.0, "bader_charges_e": {"Si1": 1.04, "H2": -0.61, "H3": -0.63, "H4": -0.51, "Si5": 1.55, "H6": -0.54, "H7": -0.65, "H8": -0.64}, "work_function_eV": {"the_layer_alone": 3.42, "with_it": 3.78}, "wavenumbers_cm-1": "10 155 192 244 285 335 421 472 479 527 548 615 639 680 772 935 1127 1258 1501 1651 1735 1937 2027 2120", "to_the_nearest_spectators_Å": ["H4–H(l) 2.16", "H3–H(l) 2.36", "H4–C(l) 2.59"], "structure_Å": "Si1 0.00 0.00 1.27; H2 0.15 -0.08 2.75; H3 2.03 0.41 1.37; H4 0.61 -1.58 1.07; Si5 -2.23 1.48 1.47; H6 -3.87 1.35 1.15; H7 -2.18 0.30 2.43; H8 -2.36 2.63 2.45; Mo(s) 0.25 -1.61 -0.68; Mo(s) -0.62 1.44 -0.59; Si(s) -2.19 -0.83 -0.26; Si(s) 1.91 0.67 -0.17; Mo(s) -3.72 1.20 -0.67; Si(s) -2.22 3.47 -0.28; H(l) -0.65 -3.24 1.64; H(l) 4.38 0.21 1.59; C(l) 2.09 -2.95 2.71"}}, "doubts": ["Some of these results are doubtful; see the notes after them."], "notes_on_the_results": {"doubts": ["In rev-vdW-DF2 2 of 7 starts of Si2H6* didn't stay as they were. The lowest of those became 2 SiH3*, 0.10 eV above the given state, which may be short-lived.", "On a rigid slab the saddle has no imaginary mode, so its lowest one is left out of the rates."]}, "run_times": ["a search for a fragment's layers with the learned potential PET-MAD (162 atoms): 3,865 s on 16 vCPUs (AMD EPYC).", "anneals by molecular dynamics, and relaxations with a learned potential, and not DFT (117 atoms): 123 s on one shared H100.", "relaxations with a learned potential, and not DFT (117 atoms): 2 s on one shared H100.", "rev-vdW-DF2 relaxation of a slab in our DFT code, 5 runs (117 atoms): 153 to 468 s each on 16 vCPUs (AMD EPYC, Intel Xeon).", "rev-vdW-DF2 single point on a slab in our DFT code, with a search for lower electronic states, 4 runs (117 to 125 atoms): 31 to 440 s each on 16 vCPUs (AMD EPYC, Intel Xeon).", "a search for a fragment's poses with the learned potential PET-MAD (80 atoms): 496 s on 16 vCPUs (AMD EPYC).", "a search for a step's saddles with the learned potential PET-MAD, 2 runs (80 to 125 atoms): 943 to 2,096 s each on 16 vCPUs (AMD EPYC).", "a search for a fragment's poses among spectators with the learned potential PET-MAD (125 atoms): 1,401 s on 16 vCPUs (AMD EPYC).", "rev-vdW-DF2 search for a saddle and its ends in our DFT code, with the learned potential PET-MAD choosing the steps (125 atoms): 1,271 s on 16 vCPUs (Intel Xeon).", "r²SCAN+rVV10 single point on a slab in our DFT code, with a search for lower electronic states, 2 runs (117 to 125 atoms): 222 to 651 s each on 16 vCPUs (AMD EPYC, Intel Xeon).", "optB88-vdW single point on a slab in our DFT code, with a search for lower electronic states, 2 runs (117 to 125 atoms): 50 to 79 s each on 16 vCPUs (AMD EPYC).", "RPBE single point on a slab in our DFT code, with a search for lower electronic states, 2 runs (117 to 125 atoms): 49 to 68 s each on 16 vCPUs (AMD EPYC, Intel Xeon).", "rev-vdW-DF2 force constants of an adsorbate by finite differences in our DFT code, 2 runs (125 atoms): 306 to 593 s each on 16 vCPUs (AMD EPYC, Intel Xeon)."]}